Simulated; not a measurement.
{"formula": "TiCuZn6", "space_group": "Amm2", "property": "plasma frequency and Fermi velocity", "method": {"name": "r²SCAN", "program": "The DFT code and BoltzTraP2 26.3.1", "known_error": "In our tests on 28 metals, its plasma frequencies missed the measured ones by 13% in the median and were mostly too high, most of all in the magnets Fe and FeSn, at 1.7 and 2.6 times the measured."}, "notes": ["BoltzTraP2 interpolated the bands from 2063 irreducible k-points. The sums over the Fermi surface are at 300 K, without spin–orbit coupling, averaged over magnetic domains. The plasma frequency is Drude's, unscreened. All electrons are taken to have one mean free path λ, which isn't calculated. Correlations that make electrons heavier are left out.", "These are the figures of the magnetic order that is given, and can change much with that order."], "caution": "The crystal's structure or ground state is in some doubt; see the notes after the results.", "structure": {"cell": {"a": 4.128, "b": 6.145, "c": 8.907}, "sites": [["Ti", "2a", 0, 0, 0], ["Cu", "2b", 0.5, 0, 0.2454], ["Zn", "2a", 0, 0, 0.4378], ["Zn", "2b", 0.5, 0, 0.8047], ["Zn", "4d", 0, 0.2163, 0.7226], ["Zn", "4e", 0.5, 0.216, 0.5267]], "relaxed_in": "r²SCAN", "starting_structure": "a calculated one from the Alexandria database"}, "values": {"plasma_frequency_eV": 3.39, "rms_fermi_velocity_1e5_m_per_s": 4.2, "resistivity_times_mean_free_path_1e-16_ohm_m2": 20.0, "lowest_plasma_frequency_eV": 3.09, "highest_plasma_frequency_eV": 3.64, "resistivity_times_mean_free_path_along_best_axis_1e-16_ohm_m2": 18.0, "resistivity_times_mean_free_path_along_worst_axis_1e-16_ohm_m2": 21.8}, "ground_state": {"method": "r²SCAN", "program": "dft", "energy_above_hull_meV_per_atom": 72, "magnetic_order": "antiferromagnetic"}, "notes_on_the_results": {"notes": ["The plasma frequency is 3.64 eV along b, 3.42 along c and 3.09 along a, with a root mean square of 3.39. On their own k-mesh, these sums have 0.35 states per eV and atom at the Fermi level.", "The resistivity times λ is 18.0 × 10⁻¹⁶ Ω m² along b, 20.7 along c and 21.8 along a, with a harmonic mean of 20.0.", "The remaining notes are on the crystal's structure and ground state.", "Only some starts reach its moments, and DFT often gives such a metal moments that the real one lacks, so this one's may not be real."]}, "run_times": {"this_property": ["r²SCAN single point with band energies, 9 runs (16 atoms, 384 k-points, spin-polarised): from 92 s (bands at 100 k-points) to 6.2 min (bands at 736 k-points) on 16 vCPUs (Intel Xeon), summing to 34 min.", "BoltzTraP2, band interpolation and Boltzmann transport, 4 runs (16 atoms, 12 bands): from 4 s (100 irreducible k-points) to 19 s (2,063 irreducible k-points) on 4 vCPUs, summing to 35 s.", "Together these used 9.1 vCPU-hours."]}}